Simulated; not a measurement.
{"material": "P6₃/mmc VP(10-10) on Im-3m W(100)", "family": "joints between two conductors", "design": {"substrate": "W", "film": "VP", "fit": 1}, "method": "One abrupt interface between two stoichiometric slabs in vacuum, at 0 K, with the film strained to the substrate. Indices are on the axes of each space group's standard setting. Each crystal was relaxed beforehand in r²SCAN+rVV10 in VASP. The learned potential PET-MAD ranked its faces and endings, and with D3 chose the arrangement, and but for magnetic metals and some other magnets set the film's thinning and inner displacements and each slab's far face, which DFT holds as they are. r²SCAN+rVV10 in our DFT code (PAW, 480 eV, dipole correction) relaxed up to 6 Å on each side of the interface, and the same atoms of each slab alone, for up to three pairs of endings. The values are those of the pair with the highest work of separation less the cost of its two cuts, which is the potential's less what the bare slabs gain in DFT.", "check_against_measurements": {"summary": "The works were compared with published values for 30 pairs. The 6 pairs of solid elements, whose values rest on estimated surface energies, were 0.27 J/m² off (root mean square), but the 24 of a metal on a carbide, nitride or boride, mostly measured as liquid drops and then raised by 28% (the median by which the solid metals' calculated surface energies exceed their liquids' measured surface tensions), were 1.3 J/m² too high on average, and their differences hardly beat predicting none (1.15 against 1.26 J/m²). The work functions of 41 faces, nearly all of elements, were 0.31 eV off, and 0.11 eV too low on average. Works between other compounds, and the distance, are unchecked. About a fifth of the library was added after this comparison: most of its magnets, ordered alloys and semimetals, every crystal of over 24 atoms, and those with Pr, Nd or a noble gas.", "properties": {"work of separation": {"bar": "missed, with an error in a change of 1.18 J/m², against a bar of 0.45 and 1.44 for predicting no change", "least_change_taken_as_resolved": "1.45 J/m²"}, "contact potential": {"bar": "missed, with an error in a change of 0.41 eV, against a bar of 0.30 and 0.82 for predicting no change", "least_change_taken_as_resolved": "0.45 eV"}}}, "warnings": ["Nothing tests how far the two crystals would react in time, or whether this interface could be grown. Other faces, endings or oxygen contents can give very different values."], "substrate": {"formula": "W", "space_group": "Im-3m", "lattice_lengths_A": [3.159, 3.159, 3.159], "face": "(100)", "cells_in_the_ending": 1, "outer_planes_before_relaxing": "W, W at 1.6 Å", "bare_work_function_eV": 4.25}, "film": {"formula": "VP", "space_group": "P6_3/mmc", "lattice_lengths_A": [3.137, 3.137, 6.195], "face": "(10-10)", "cells_in_the_ending": 1, "outer_planes_before_relaxing": "P, V₂ at 0.9 Å, P at 1.8 Å, P at 2.7 Å", "on_the_relaxed_bare_face": "each element's outermost atom lies at a depth of 0.0 Å for P and 1.0 Å for V", "note": "The lattice lengths are the unstrained crystal's, and the bare levels the strained film's.", "bare_work_function_eV": 4.88}, "fit": "1 cell of VP(10-10) on 2 of W(100), with [1-210] along [001], in 20.0 Å² and 36 atoms; the film is strained by +2.0% and +0.7% in the plane and −1.3% along its normal", "values": {"work_of_separation_J_per_m2": 4.3, "shortest_distance_across_A": 2.37, "contact_potential_eV": 0.63}, "standard_errors": {}, "definitions": {"work_of_separation_J_per_m2": "The energy to part the interface into two relaxed slabs, with the film still strained.", "shortest_distance_across_A": "The shortest distance between an atom of the substrate and one of the film.", "contact_potential_eV": "The film's work function less the substrate's, on the bare faces that join."}, "search": ["the learned potential PET-MAD, with D3's dispersion, relaxed 32 placings, and has a work of separation of 4.40 J/m² for this one", "VP ends, before relaxing and in one cell of its face, in P, V₂ at 0.9 Å, P at 1.8 Å, P at 2.7 Å"], "other_endings": [], "bonding": "shortest distance across 2.37 Å (P–W, the film's atom first); contacts within 1.17 times their covalent radii and 0.7 Å of both atoms' shortest: P–W 10.0 per nm² at 2.37 Å, V–W 20.0 per nm² at 3.04–3.05 Å", "structure": {"cell_A": [[3.159, 0.0, 0.0], [0.0, 6.318, 0.0], [0.0, 0.0, 38.4]], "symbols": "W W W W W W W W W W W W W W W W P V V P P V V P P V V P P V V P P V V P", "substrate_atoms": 16, "positions_from_the_learned_potential_A": [[1.59, 1.58, 6.72], [0.0, 3.16, 8.11], [1.58, 1.58, 9.76], [0.0, 3.16, 11.31], [1.58, 1.58, 12.91], [3.16, 3.17, 14.46], [1.58, 1.58, 16.06], [3.16, 0.03, 17.6], [1.59, 4.74, 6.72], [0.0, 0.0, 8.11], [1.58, 4.74, 9.76], [0.0, 6.32, 11.31], [1.58, 4.74, 12.91], [3.16, 6.31, 14.46], [1.58, 4.74, 16.08], [0.0, 3.14, 17.61], [3.15, 4.73, 31.68], [1.57, 6.19, 30.64], [1.57, 3.27, 30.64], [3.15, 1.57, 30.01], [1.57, 4.73, 28.89], [3.15, 0.02, 28.09], [3.15, 3.12, 28.09], [1.57, 1.57, 27.21], [3.15, 4.73, 26.31], [1.57, 6.31, 25.43], [1.57, 3.15, 25.43], [3.15, 1.57, 24.54], [1.57, 4.73, 23.64], [3.15, 6.29, 22.77], [3.15, 3.16, 22.77], [1.57, 1.57, 21.93], [3.15, 4.73, 20.9], [1.57, 0.01, 20.17], [1.57, 3.12, 20.18], [3.15, 1.57, 19.38]], "relaxed_positions_A": [[1.59, 1.58, 6.72], [0.0, 3.16, 8.11], [1.58, 1.58, 9.76], [0.0, 3.16, 11.31], [1.58, 1.58, 12.91], [3.16, 3.17, 14.46], [1.58, 1.58, 16.06], [3.16, 0.01, 17.57], [1.59, 4.74, 6.72], [0.0, 0.0, 8.11], [1.58, 4.74, 9.76], [0.0, 6.32, 11.31], [1.58, 4.74, 12.9], [3.16, 6.31, 14.46], [1.58, 4.74, 16.07], [-0.0, 3.15, 17.58], [3.15, 4.73, 31.69], [1.57, 6.18, 30.65], [1.57, 3.27, 30.65], [3.15, 1.57, 30.02], [1.57, 4.72, 28.9], [3.15, 0.01, 28.1], [3.15, 3.12, 28.1], [1.57, 1.57, 27.22], [3.15, 4.73, 26.32], [1.57, 6.31, 25.44], [1.57, 3.15, 25.44], [3.15, 1.57, 24.55], [1.57, 4.73, 23.65], [3.15, 6.29, 22.77], [3.15, 3.16, 22.77], [1.57, 1.57, 21.95], [3.15, 4.73, 20.9], [1.57, 0.04, 20.17], [1.57, 3.09, 20.18], [3.15, 1.57, 19.35]], "largest_force_eV_per_A": 0.018}, "run_times": ["structure search with the learned potential PET-MAD and D3 (36 atoms): 91 s on 16 vCPUs (AMD EPYC).", "r²SCAN+rVV10 relaxation of a slab in our DFT code, 3 runs (16 to 36 atoms): 37 to 79 s each on 16 vCPUs (AMD EPYC).", "r²SCAN+rVV10 single point of a slab in our DFT code, 3 runs (16 to 36 atoms): 18 to 61 s each on 16 vCPUs (AMD EPYC)."]}